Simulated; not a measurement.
{"formula": "Li2ZnSiO4", "space_group": "Pmn2_1", "property": "large polarons", "method": {"name": "r²SCAN, by Fröhlich's model and Feynman's solution of it, from the band masses, the Born charges and the vibrations at Γ", "program": "dft", "known_error": "In our tests on six simple semiconductors and halides, the electrons' coupling lay within 20% of the value that follows from measurements in five (listed by Devreese, arXiv:cond-mat/0004497) and was half of it in CuCl (whose measured phonon we took from memory), and holes, edges of d or f bands and compounds of Pb, Bi or Po weren't tested."}, "notes": ["Masses are in electron masses, at the polar phonons' energy from each band edge, and α is the Fröhlich coupling. The model leaves out short-range forces, which can trap a carrier whatever its α.", "Here k is in the reciprocal vectors of the cell that is given.", "The remaining notes are on the crystal's structure and ground state.", "The gap in r²SCAN is typically 20 to 30% too narrow, by our tests."], "values": {"electron_frohlich_coupling": 1.68, "electron_polaron_binding_meV": 142, "electron_polaron_mass_m_e": 0.63, "hole_frohlich_coupling": null, "hole_polaron_binding_meV": null, "hole_polaron_mass_m_e": null, "mean_longitudinal_polar_phonon_meV": 83}, "structure": {"cell": {"a": 6.073, "b": 5.366, "c": 4.938}, "sites": [["Li", "4b", 0.2485, 0.1672, 0], ["Zn", "2a", 0, 0.3391, 0.4978], ["Si", "2a", 0, 0.6723, 0.9934], ["O", "2a", 0, 0.3826, 0.0996], ["O", "2a", 0, 0.6738, 0.6625], ["O", "4b", 0.22, 0.8187, 0.1031]], "relaxed_in": "r²SCAN", "starting_structure": "a calculated one from the Materials Cloud three-dimensional crystals database, as copied in the data set Massive Atomic Diversity"}, "ground_state": {"method": "r²SCAN", "program": "dft", "energy_above_hull_meV_per_atom": 0, "magnetic_order": "none"}, "notes_on_the_results": {"notes": ["ε∞ is 2.86 and ε₀ is 6.22, and 1/ε∞ − 1/ε₀, as a mean over directions, is 0.188. The longitudinal polar modes that screen most lie between 53 and 123 meV.", "Electrons, at Γ: the conductivity mass is 0.46, and α uses ⟨√m⟩² = 0.46. Summed over the polar modes, α is 1.68, and with a mean phonon of 83 meV the length √(ħ/2mω) is 10.0 Å. The polaron is bound by 142 meV, and its mass is 0.63.", "Holes, at the zone-boundary point k = (0, 0.5, 0): the conductivity mass is 3.3, and α uses ⟨√m⟩² = 4.1. Summed over the polar modes, α is 4.98, and with a mean phonon of 83 meV the length √(ħ/2mω) is 3.4 Å. The polaron is bound by 444 meV, and its mass is 23. With the band's anisotropy, the coupling is taken to add to the polaron's mass as α = 5.99 would in a round band. By direction and band, the masses run from about 2.0 to 14 or more, so one mass stands for them only roughly. The polaron's mass is unsure, since at so strong a coupling it rises steeply with any error in α, and the carrier may trap itself. None of these numbers for the holes counts as a value, since in r²SCAN another valley at Γ, or a flat stretch of the band, lies within 0.05 eV of their edge, and the model leaves that out."]}, "run_times": {"this_property": ["r²SCAN DFPT Γ-point phonons, permittivity and Born charges with their ground state (16 atoms, 72 k-points, further k-points of its own for the field's response): 37 s on 16 vCPUs (AMD EPYC).", "r²SCAN single point with band energies, 5 runs (16 atoms, 72 k-points): from 11 s (bands at 14 k-points) to 28 s (bands at 56 k-points) on 4 vCPUs (AMD EPYC), summing to 97 s.", "Together these used 16 vCPU-minutes."]}}